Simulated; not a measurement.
{"formula": "Cu2CdGeTe4", "space_group": "I-42m", "property": "point defect", "of": {"defect": "Sb on Ge's site"}, "method": {"name": "r²SCAN+rVV10 supercell at one k-point, searched from several starting structures in PBEsol, corrected for its size, and set against HSE06's band edges", "program": "VASP 6.6.1, with our DFT code for the band edges and the permittivity, and pydefect 0.10.1 for the correction", "known_error": "Twenty donors' levels were 0.15 eV from measured ones on average, but the seven deeper than 0.1 eV were 0.4 off and the worst 1.4; formation energies were 0.5 eV off for Schottky and Frenkel pairs, nearly all in halides, and a like calculation of neutral oxygen vacancies was 0.8 eV off."}, "notes": ["Charges from +1 to −1 were calculated, in a supercell of 48 atoms whose images lie 11.4 Å apart. There, at one mean-value k-point, away from Γ, VASP relaxed eight defect structures with PBEsol, and then, with r²SCAN+rVV10, the best at each charge that the defect held. A relaxation stops, often at its first step in the second functional, once it is predicted to gain under 4 meV more in the first or 8 meV in the second, and that gain is counted. One that runs out of steps may have up to 50 meV left. The size correction (after Kumagai and Oba) uses a static permittivity of 13.0 to 13.9 by axis, from our DFT code's perturbation theory with r²SCAN. That functional gives this crystal a direct gap of only 0.22 eV, so the permittivity is a rough one, from a coarse k-mesh that avoids the points of high symmetry.", "Only the nearest neighbours are listed, so longer bonds may be left out.", "The remaining notes are on the crystal's structure and ground state.", "r²SCAN+rVV10 puts Cu's and Ag's filled d levels too high, so such a compound's gap is typically 0.6 to 1.1 eV too narrow, and can close.", "With spin–orbit coupling a gap in r²SCAN+rVV10 is usually too narrow, so it needn't be nearer the real one than the gap without."], "caution": "Some of these results are doubtful; see the notes after them.", "values": {"host_band_gap_eV": 0.68, "stable_charges": [1, 0], "transition_levels": [{"charges": "+1/0", "above_valence_band_eV": 0.48, "below_conduction_band_eV": 0.2}], "formation_energy_with_fermi_level_at_valence_band_top_eV": {"+1": 0.57, "0": 1.05, "-1": 1.93}, "formation_energy_with_fermi_level_in_mid_gap_eV": 0.91, "growth_for_these_energies": {"favours_the_defect": "most", "chemical_potentials_from_elements_at_0_K_eV": {"Sb": -0.12, "Ge": 0.0}, "in_equilibrium_with": ["the phases into which the crystal would decompose, in its place", "elemental Ge", "solid CdTe from the Materials Project", "solid Cu₃GeTe₄ (structure by analogy)", "solid GeSbTe₃ (structure by analogy)"]}, "unpaired_electrons": {"+1": 0, "0": 1}, "capture_of_a_carrier": {"charge_before": 0, "captures": "hole", "zero_phonon_line_eV": 0.48, "relaxation_energy_eV": 0.1, "mean_phonon_energy_meV": 15, "huang_rhys_factor": 7.0, "classical_barrier_to_nonradiative_capture_eV": 0.34, "emission_peak_if_radiative_eV": 0.38, "emission_width_at_300_K_eV": 0.18}}, "structure": {"cell": {"a": 6.151, "c": 11.914}, "sites": [["Cu", "4d", 0, 0.5, 0.25], ["Cd", "2a", 0, 0, 0], ["Ge", "2b", 0, 0, 0.5], ["Te", "8i", 0.2359, 0.2359, 0.3623]], "relaxed_in": "r²SCAN+rVV10", "starting_structure": "a calculated one from the Materials Project"}, "ground_state": {"method": "r²SCAN+rVV10", "program": "our DFT code", "energy_above_hull_meV_per_atom": 13, "magnetic_order": "none"}, "notes_on_the_results": {"notes": ["Aligned by the mean electrostatic potential, HSE06's valence-band top lies 0.39 eV below r²SCAN+rVV10's, and its conduction-band bottom 0.13 eV above r²SCAN+rVV10's, whose gap is 0.16 eV with the supercell's settings. Spin–orbit coupling is left out, and may narrow that gap by up to a few tenths of an eV. Unless it is said below, a deep level stays put while those edges move, so its depth changes by that edge's shift.", "No negative state was found to be stable in the gap (though the crossing (0/−1) lies only 0.19 eV inside the conduction band).", "At a charge of +1, it has 4 Te at 2.79 Å, where Ge had 4 Te at 2.63 Å. At a charge of 0, with one unpaired electron and 67% of the atoms' spin on four Te and one Sb, it has 4 Te at 2.87 Å, where Ge had 4 Te at 2.63 Å.", "These energies put the crystal 13 meV per atom above its competing phases of other formulas, which is within the functional's error, so it is taken as level with them, which narrows the chemical potentials' range or fixes them.", "At a charge of 0 the defect can capture a hole from the valence-band top, which frees 0.48 eV. The atoms then move, by 2.8 amu^½ Å in mass-weighted distance, and give 0.10 eV to phonons, so the emission peaks at 0.38 eV. By the forces that set off that motion, the phonons' mean energy is 15 meV, and so the Huang–Rhys factor is 7.0. That makes the band 0.09 eV wide at half its height in the cold, and 0.18 eV at 300 K. The two states' parabolas cross 0.34 eV up, which is the classical barrier to capture without light. Any error in HSE06's gap passes into these energies. Stiff modes rule the phonons' mean energy, so the Huang–Rhys factor is a lower bound. In our tests in GaN, this method's emission peaks were 0.15 to 0.9 eV too low.", "Not every starting structure settled in the search for a distortion that traps an electron at a charge of +1, so a lower state at a charge of 0 may have been missed."]}, "run_times": {"this_property": ["Our DFT code, r²SCAN single point, 2 runs (8 atoms): 18 s (75 k-points) and 19 s (200 k-points) on 4 vCPUs (Intel Xeon).", "Our DFT code, r²SCAN single point with band energies, 5 runs (8 atoms): from 10 s (5×5×5 k-mesh, bands at 7 k-points) to 24 s (75 k-points, bands at 4 k-points) on 4 vCPUs, summing to 88 s.", "Our DFT code, HSE06 single point with band energies, 2 runs (8 atoms, 75 k-points): 49 s (bands at 3 k-points) and 61 s (bands at 1 k-point) on 16 vCPUs.", "Our DFT code, HSE06 single point (8 atoms, 75 k-points): 29 s on 16 vCPUs (AMD EPYC).", "Our DFT code, r²SCAN DFPT permittivity and Born charges with their ground state (8 atoms, 32 k-points): 5.6 min on 4 vCPUs (AMD EPYC 9R45).", "Our DFT code, r²SCAN DFPT Γ-point phonons with their ground state (8 atoms, 32 k-points): 66 min on 4 vCPUs (AMD EPYC 7R43).", "pydefect, finite-size charge corrections, 10 runs: 2 to 3 s each on 4 vCPUs, summing to 21 s.", "Its runs, timed or not, include those on the perfect crystal, and any on an element, but not those behind its hull of competing phases."]}}